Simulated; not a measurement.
{"property": "migration barrier, by several methods", "host": "ZrO2", "host_structure": "tetragonal", "defect": "interstitial F", "charge": -1, "unpaired_electrons": 0, "definition": "The highest point of the lowest path that was found on which the guest can travel without end in at least one direction, counted from the defect's lowest form (a form is a relaxed local minimum), at a fixed charge and spin. As for diffusion in equilibrium, the path needn't pass through that form, though a guest that starts there has to get out of it first. The guest may take a host atom's site while that atom stays beside it (within 3.3 Å for the lowest form, unless the path has a lower one, and about 4.7 Å on the way, or 0.3 Å more in the larger cell). It leaves out the energy to form the defect, and any trapping at others. That path is r²SCAN's, for travel in all three dimensions. A rough first look in r²SCAN tried the charges +1 and −1. This one was taken as the lowest of those over part of the gap. It needn't be the stable one at a given Fermi level.", "in_every_method": "The structures are r²SCAN's, in fixed supercells on the host's r²SCAN lattice, and the other methods' values are at those. A method shares the doubts of those that it builds on. There is no zero-point, thermal or spin–orbit term, and the two functionals have no added dispersion term. The values are for supercells with no spin polarisation, and a state with opposite moments on two parts of the defect can be lower. A charged cell has a uniform background, and no correction, which would nearly cancel in a barrier.", "check_against_measurements": "The only measured barriers of interstitials in oxides were of H, Li and He in TiO₂, SnO₂ and In₂O₃. The methods agreed far better with each other than with those. The search can miss a lower form or path, which no later method would mend, and a measured barrier can include trapping or be along a harder direction.", "methods": [{"method": "r²SCAN", "program": "dft", "how": "Plane-wave PAW DFT, on the host's r²SCAN lattice, with the supercell fixed and all atoms free. Forms were relaxed from many starts and joined by climbing-image elastic bands, in r²SCAN at 420 eV, in 96 sites with one mean-value k-point. The search then went on from its low forms and hops in 216 sites with the Γ point. In all it took 39 relaxations and 15 bands in r²SCAN. r²SCAN's barrier is from single points on the deciding structures, at 520 eV with one mean-value k-point. Those runs were made earlier, and aren't among the times below.", "known_error": "It missed 5 measured barriers in oxides by 0.42 eV on average (at worst 1.16 too low).", "doubts": ["Some of these results are doubtful; see the notes after them."], "barrier_eV": 1.34, "notes_on_the_results": {"doubts": ["With this defect the whole of the smaller supercell can distort from the tetragonal structure, and fall in r²SCAN by 0.4 eV. The barrier is for a host that doesn't, and since the search sets aside any path on which it does, a lower one is likelier than usual."]}}, {"method": "HSE06", "program": "dft", "how": "r²SCAN's value, plus the change from r²SCAN to HSE06 in self-consistent single points, in 96 sites at 520 eV with one mean-value k-point.", "known_error": "It missed 5 measured barriers in oxides by 0.44 eV on average (at worst 1.17 too low).", "barrier_eV": 1.19}, {"method": "RPA+ on r²SCAN's orbitals", "program": "dft", "how": "r²SCAN's value, plus the change from r²SCAN to exact exchange with random-phase correlation and a local short-range correction, evaluated once on r²SCAN's orbitals. That is for the whole cell of 96 sites at 500 eV, without the cores' correlation, at the one k-point (½, ½, 0).", "known_error": "It missed 5 measured barriers in oxides by 0.47 eV on average (at worst 1.16 too low). Another k-point moved its change by up to 0.24 eV in a test with a small gap, and by 0.03 or less in four others.", "barrier_eV": 1.34, "each_run_with_its_scf": ["27.3 minutes on 32 vCPUs, with 25 GiB", "29.9 minutes on 32 vCPUs, with 25 GiB"]}, {"method": "RPA+ on HSE06's orbitals", "program": "dft", "how": "HSE06's value, plus the change from HSE06 to exact exchange with random-phase correlation and a local short-range correction, evaluated once on HSE06's orbitals. That is for the whole cell of 96 sites at 500 eV, without the cores' correlation, at the one k-point (½, ½, 0).", "known_error": "It missed 5 measured barriers in oxides by 0.47 eV on average (at worst 1.16 too low). Other k-points moved its change by up to 0.05 eV in five hops in Si and Ge.", "barrier_eV": 1.34, "each_run_with_its_scf": ["34.6 minutes on 32 vCPUs, with 37 GiB", "40.3 minutes on 32 vCPUs, with 37 GiB"]}, {"method": "CCSD(T) embedded in RPA+", "program": "dft", "how": "The value in RPA+ on HSE06's orbitals, plus the change when coupled cluster with singles, doubles and perturbative triples replaces it for a region around the defect, in the same cell and at the same k-point. It keeps about 8 to 11 virtual natural orbitals for each occupied one, with an MP2 correction for more. The rest of the crystal stays in RPA+.", "known_error": "It missed 5 measured barriers in oxides by 0.46 eV on average (at worst 1.13 too low). A larger region or more virtual orbitals moved it by up to 0.03 eV in five simple closed-shell hops.", "why_null": "It wasn't run, since a region of whole shells, with all the nearest neighbours of the atoms that change, would have over about 48 occupied orbitals, the limit that was set for these machines' memory.", "barrier_eV": null}], "structures": {"about": "r²SCAN's places in the smaller cell, in Å, of the atoms near the change, at the minimum and then at the saddle, where like atoms are paired by nearness. The saddle needn't lie beside the minimum, so the arrows needn't show a single hop, and an atom's periodic image may be nearer to the guest than the place that is shown.", "unit_cell_ang": [[3.601, 0.0, 0.0], [0.0, 3.601, 0.0], [0.0, 0.0, 5.227]], "supercell_ang": [[0.0, 0.0, 10.454], [7.202, 7.202, 5.227], [-7.202, 7.202, -5.227]], "atoms": ["F 0.00 0.00 0.00 → 0.90 -0.90 1.30", "O 0.00 -1.80 1.61 → -0.95 -1.93 2.04", "O 2.07 0.01 1.08 → 2.74 0.13 0.56", "Zr 0.00 -3.62 2.62 → -0.05 -3.63 2.65", "Zr 1.74 1.76 -0.01 → 1.85 1.84 -0.04", "Zr -0.01 0.00 2.60 → -0.19 -0.03 2.77", "Zr 1.75 -1.74 0.00 → 1.98 -1.76 -0.17", "Zr -1.75 -1.75 -0.01 → -1.82 -1.83 0.11", "Zr 3.61 0.00 2.62 → 3.61 0.04 2.49", "O 0.00 -2.07 -1.09 → -0.02 -1.83 -0.89", "O -2.08 0.00 1.08 → -1.87 0.07 1.08", "O -0.01 2.07 -1.09 → 0.03 1.74 -1.05", "O -1.79 -3.57 1.01 → -2.02 -3.73 0.98", "O 3.70 1.84 1.60 → 3.82 1.94 1.62", "O 3.69 -1.84 1.60 → 3.66 -1.87 1.53", "O 0.00 1.80 1.61 → 0.16 1.71 1.57", "O 1.80 0.00 -1.62 → 1.81 -0.14 -1.71", "O -1.80 0.00 -1.61 → -1.83 0.02 -1.54", "O 0.00 -1.83 4.20 → -0.01 -1.66 4.31", "Zr -1.76 1.75 0.00 → -1.79 1.77 -0.04", "O 1.75 0.00 3.63 → 1.82 0.04 3.49", "O 1.78 -3.57 1.01 → 1.63 -3.50 1.04", "O -1.82 -3.62 3.64 → -1.81 -3.69 3.73", "O 3.57 1.79 -1.01 → 3.61 1.89 -1.12", "Zr 0.00 0.00 -2.61 → -0.05 0.02 -2.60", "O -3.70 -1.84 1.61 → -3.73 -1.80 1.58", "O 5.38 0.00 1.02 → 5.53 0.00 1.02", "O -1.76 0.00 3.64 → -1.98 0.08 3.76", "O 3.57 -1.78 -1.02 → 3.77 -1.88 -1.16", "Zr 5.38 1.81 0.01 → 5.37 1.85 0.00", "Zr -3.60 -3.60 2.61 → -3.57 -3.65 2.61", "O 1.81 -3.61 3.64 → 1.77 -3.53 3.65"]}, "run_times": ["r²SCAN single point, in the DFT code, 2 runs (97 atoms): 13 s each on 16 vCPUs (AMD EPYC).", "HSE06 single point, in the DFT code, 2 runs (97 atoms): 61 to 72 s each on 16 vCPUs (AMD EPYC).", "RPA+ single point on r²SCAN's orbitals, in the DFT code, 2 runs (97 atoms): 1,641 to 1,793 s each on 32 vCPUs (AMD EPYC).", "RPA+ single point on HSE06's orbitals, in the DFT code, 2 runs (97 atoms): 2,081 to 2,421 s each on 32 vCPUs (AMD EPYC)."]}